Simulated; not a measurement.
{"formula": "Zn2Ta2O7", "space_group": "C2/c", "property": "Seebeck coefficient against doping and temperature", "of": {"carriers": "holes"}, "method": {"name": "Boltzmann equation at a constant relaxation time, on r²SCAN's bands with spin–orbit coupling", "program": "The DFT code and BoltzTraP2 26.3.1", "known_error": "In our only tests with gaps over 1 eV in r²SCAN, on three oxides and TiCoSb, whose gaps reach 2.2 eV, it fell short of all 14 measured coefficients, typically by a third. Our checks add no k-points between the lines that a note describes, so a value can occasionally be off by several times what they show, above all where many bands cross near an edge, as in a supercell."}, "notes": ["Each mass is that of one parabolic band with as many holes and the same conductivity or Seebeck coefficient.", "The values without an axis are for grains of all orientations side by side. In so low a symmetry the axes are the conductivity's principal ones, which are found anew at each doping and temperature.", "While one sign of carrier conducts, the coefficient depends on how the relaxation time changes with energy, and not on its length. The second set of values has scattering in proportion to the density of states, which in doped crystals missed measurements by more, nearly always falling short, and sometimes had the wrong sign.", "Doping only moves the Fermi level in the static crystal's bands, which is crude at 10²¹ per cm³. Phonon drag and polarons are left out, and whether the crystal can be so doped or so heated isn't calculated.", "The remaining notes are on the crystal's structure and ground state.", "In a wide-gap oxide of Ti, V, Nb, Ta, Mo or W, the gap in r²SCAN is typically 0 to 15% below the measured edge of absorption, by our tests."], "caution": "Some of these results are doubtful; see the notes after them.", "values": {"net_doping_per_cm3": [1e+18, 1e+19, 1e+20, 1e+21], "seebeck_coefficient_microvolt_per_K": {"300 K": [687, 489, 296, 132], "600 K": [784, 586, 389, 199], "900 K": [827, 628, 430, 234]}, "seebeck_coefficient_with_scattering_by_density_of_states_microvolt_per_K": {"300 K": [614, 417, 224, 65], "600 K": [720, 521, 325, 142], "900 K": [776, 578, 380, 189]}, "seebeck_coefficient_by_axis_microvolt_per_K": {"best conducting": {"300 K": [695, 497, 303, 141], "600 K": [790, 591, 394, 202], "900 K": [825, 627, 429, 231]}, "second": {"300 K": [683, 485, 292, 128], "600 K": [778, 580, 382, 192], "900 K": [822, 623, 425, 230]}, "third": {"300 K": [680, 482, 286, 116], "600 K": [784, 586, 389, 203], "900 K": [838, 640, 442, 248]}}, "conductivity_over_relaxation_time_1e18_per_ohm_m_s": {"300 K": [0.0083, 0.083, 0.8, 6.6], "600 K": [0.0058, 0.058, 0.57, 5.2], "900 K": [0.0044, 0.044, 0.44, 4.1]}, "conductivity_over_relaxation_time_by_axis_1e18_per_ohm_m_s": {"best conducting": {"300 K": [0.011, 0.1, 1.0, 8.9], "600 K": [0.0078, 0.078, 0.78, 7.2], "900 K": [0.006, 0.06, 0.6, 5.6]}, "second": {"300 K": [0.009, 0.09, 0.87, 7.2], "600 K": [0.006, 0.06, 0.6, 5.4], "900 K": [0.0045, 0.045, 0.44, 4.1]}, "third": {"300 K": [0.0054, 0.053, 0.52, 3.9], "600 K": [0.0036, 0.036, 0.35, 3.1], "900 K": [0.0028, 0.028, 0.28, 2.6]}}, "fermi_level_below_the_valence_band_top_eV": {"300 K": [-0.14, -0.08, -0.02, 0.06], "600 K": [-0.35, -0.23, -0.11, 0.02], "900 K": [-0.59, -0.41, -0.23, -0.04]}, "conductivity_mass_in_electron_masses": {"300 K": [3.4, 3.4, 3.5, 4.2], "600 K": [4.8, 4.9, 4.9, 5.4], "900 K": [6.4, 6.4, 6.4, 6.8]}, "seebeck_mass_in_electron_masses": {"300 K": [4.5, 4.5, 4.6, 5.1], "600 K": [4.8, 4.8, 4.8, 4.8], "900 K": [4.4, 4.4, 4.4, 4.3]}, "highest_power_factor_over_relaxation_time_1e10_W_per_m_K2_s": {"300 K": 12, "600 K": 21, "900 K": 23}, "doping_at_that_power_factor_per_cm3": {"300 K": 9e+20, "600 K": 1e+21, "900 K": 1e+21}, "seebeck_coefficient_at_that_power_factor_microvolt_per_K": {"300 K": 136, "600 K": 199, "900 K": 234}, "gap_of_these_bands_eV": 4.22}, "structure": {"cell": {"a": 6.713, "b": 8.558, "c": 11.084, "beta": 111.13}, "sites": [["Zn", "8f", 0.203, 0.0646, 0.4962], ["Ta", "8f", 0.3002, 0.2179, 0.804], ["O", "4e", 0, 0.7502, 0.25], ["O", "8f", 0.1121, 0.1172, 0.0777], ["O", "8f", 0.1547, 0.2945, 0.3586], ["O", "8f", 0.186, 0.4738, 0.1236]], "relaxed_in": "r²SCAN", "starting_structure": "a guess, made by putting other elements into another crystal's structure, and relaxing or resizing it with learned potentials"}, "ground_state": {"method": "r²SCAN", "program": "dft", "energy_above_hull_meV_per_atom": 77, "magnetic_order": "none"}, "notes_on_the_results": {"notes": ["The bands have a gap of 4.22 eV, against a gap of 4.24 eV without spin–orbit coupling.", "Within 0.3 eV of their top, the valence bands have maxima at a point near k = (0.11, 0, −0.42) (2 valleys), at the zone-boundary point k = (0, 1, 0) (one valley, 0.12 eV lower), at Γ (one valley, 0.12 eV lower) and at a point near k = (0.25, 0, −0.36) (2 valleys, 0.28 eV lower). Here k is in the reciprocal axes of the conventional cell. Valleys with a barrier of under 15 meV between them count as one. Where two bands cross, the interpolation can make the crossing look like a valley.", "The sums count the calculated bands' states within 1.2 eV of the band edges, with BoltzTraP2's limit on the Fermi function's argument (fd._FD_XMAX) set to 60. For the second set, our script finds the mean squared velocity at each energy in bins of 0.005 meV, on up to eight randomly shifted k-meshes.", "BoltzTraP2 interpolated the bands from 591 k-points that symmetry leaves distinct, and misses further points near the edges by about 1 meV. The crystal's lattice planes lie up to 10.3 Å apart, so each k-point near a band edge was put on a line of 12 across the zone, at right angles to those planes. As a check, the sums were repeated with lines of half as many, and with a Fourier series that is smoother from one line to the next, each time with other random shifts. That changes the given tables of Seebeck coefficients and conductivities by 3% or less, with a coefficient's size taken as at least 86 μV/K and at most 500.", "The highest power factor is sought among the dopings of 10¹⁷ to 10²¹ per cm³ that give the coefficient the carriers' own sign, and leave the Fermi level within 0.5 eV of the gap. At 600 and 900 K it is still rising at one of those limits.", "The remaining notes are on the crystal's structure and ground state.", "The crystal's relaxation moved far from the starting structure.", "Learned potentials relaxed some other structures of this formula and put them higher, and DFT didn't calculate them, so one may still be lower."]}, "run_times": {"this_property": ["r²SCAN+SOC single point with band energies, 2 runs (22 atoms, 32 k-points): 19 s (bands at 44 k-points) and 46 s (bands at 181 k-points) on 16 vCPUs (AMD EPYC).", "r²SCAN+SOC single point with band energies, 2 runs (22 atoms, 32 k-points, bands at 206 k-points): 83 s to 2.8 min each on 16 vCPUs (Intel Xeon).", "BoltzTraP2, band interpolation and Boltzmann transport, 3 runs (22 atoms, 20 bands): from 20 s (300 irreducible k-points) to 32 s (591 irreducible k-points) on 4 vCPUs (AMD EPYC), summing to 83 s.", "BoltzTraP2, band interpolation and search for valleys (22 atoms, 20 bands, 185 irreducible k-points): 2 s on 4 vCPUs (AMD EPYC).", "Together these used 90 vCPU-minutes."]}}